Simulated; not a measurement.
{"material": "amorphous Al₆₂Y₁₅Zr₁₃La₁₀ oxide", "family": "amorphous high-κ oxides", "design": {"base": "Al", "second": "La", "second_percent": 10, "third": "Y", "third_percent": 15, "fourth": "Zr", "fourth_percent": 13, "nitrogen": 0}, "nominal_atomic_percent": {"Al": 24.17, "La": 3.9, "O": 61.01, "Y": 5.85, "Zr": 5.07}, "method": "One cell of this glass, which learned potentials quenched from the melt and DFT then relaxed. One cell's values scatter about the glass's. Springs kept the hot anions from pairing. So fast a quench leaves more disorder than a real glass has, and the composition may really crystallise or unmix. VASP then calculated the cells in r²SCAN+rVV10 at one k-point, without spin. A cell counts as relaxed if no force is over 0.15 eV/Å. A learned potential proposes how the ions follow a strain or a field, and directions in which it slides are pinned. That can leave one cell's modulus a fifth too high. The moduli are Voigt's averages, an upper bound. Neighbours are counted within 1.32 times the cation's usual distance to its three nearest anions, and their means are over the cations. The mean bond length averages each kind of bond's median. The formation energy is from the elements' crystals and molecules, whose runs had their own cutoff and k-meshes, with no correction. The electrons' responses are plain r²SCAN's. The spectrum is of independent electrons on a finer mesh, with the empty bands raised by HSE06's shift. Tauc's line is fitted where α is 30,000 to 200,000 per cm, and no gap is given where it ends well below the cells' lowest transitions. The index is at 633 nm, from ε∞ in a finite field, with that spectrum's dispersion.", "check_against_measurements": {"summary": "Against measurements on dense films and bulk glasses of oxides and oxynitrides, this method's mean error, and its root-mean-square error in a change, were: density 1% low and 5% (45 cases); Young's modulus 18% low and 21% (29 cases); index 1% high and 3% (34 cases); dielectric constant κ 3% low and 37% (76 cases); Tauc gap 13% low and 23% (31 cases, and 1 with no value). Over amorphous materials of all sorts, they were 1% high and 2% for 50 bond lengths, and 1% high and 13% for 53 coordination numbers. No formation energy or thermal conductivity was compared.", "properties": {"density": {"bar": "met", "least_change_taken_as_resolved": "12%"}, "Young's modulus": {"bar": "missed, with an error in a change of 21% (23% among films), against a bar of 11% and 64% for predicting no change", "least_change_taken_as_resolved": "26%"}, "refractive index": {"bar": "missed, with an error in a change of 4.1% among films, against a bar of 3.5% and 19% for predicting no change", "least_change_taken_as_resolved": "7%"}, "dielectric constant κ": {"bar": "missed, with an error in a change of 37% (45% among films), against a bar of 15% and 90% for predicting no change", "least_change_taken_as_resolved": "57%"}, "Tauc gap": {"bar": "missed, with an error in a change of 23%, against a bar of 9% and 39% for predicting no change", "least_change_taken_as_resolved": "26%"}, "mean bond length": {"bar": "missed, with an error in a change of 2.7% among films, against a bar of 2% and 22% for predicting no change", "least_change_taken_as_resolved": "4%"}, "mean coordination number": {"bar": "missed, with an error in a change of 13% (15% among films), against a bar of 10% and 69% for predicting no change", "least_change_taken_as_resolved": "17%"}}}, "atoms_in_the_cell": {"Al": 24, "La": 4, "O": 61, "Y": 6, "Zr": 5}, "density_g_per_cm3": 4.174, "youngs_modulus_gpa": 129.359, "mean_coordination": 5.205, "mean_bond_length_angstrom": 2.046, "formation_energy_ev_per_atom": -3.442, "bulk_modulus_gpa": 117.539, "shear_modulus_gpa": 49.127, "failures": [], "structure_from_the_learned_potential": {"cubic_cell_side_angstrom": 10.803, "positions_angstrom": {"Al": [[0.888, 5.096, 7.717], [10.516, 4.289, 2.011], [6.801, 2.107, 9.37], [2.338, 9.73, 8.786], [7.917, 10.788, 0.634], [9.466, 4.191, 5.721], [3.809, 3.26, 8.868], [5.009, 1.437, 0.404], [1.754, 5.007, 10.571], [10.053, 6.471, 9.544], [6.575, 5.177, 4.262], [10.17, 9.539, 9.567], [9.003, 6.411, 3.748], [5.448, 9.486, 1.527], [5.758, 7.284, 2.867], [3.072, 7.936, 0.604], [8.437, 3.86, 10.431], [1.181, 6.279, 4.418], [2.718, 2.937, 1.279], [1.146, 0.321, 4.711], [6.203, 10.49, 4.304], [1.646, 3.347, 4.231], [4.735, 2.775, 3.429], [1.162, 2.433, 6.982]], "La": [[0.115, 1.815, 10.146], [4.683, 1.352, 6.63], [8.877, 0.809, 7.066], [8.165, 2.361, 3.4]], "O": [[8.352, 4.705, 4.338], [2.092, 1.444, 0.671], [3.208, 3.876, 10.402], [6.769, 1.271, 0.206], [4.896, 6.091, 3.909], [7.859, 0.095, 4.807], [0.763, 4.259, 9.254], [5.551, 6.262, 9.603], [9.588, 8.031, 10.361], [4.431, 3.335, 5.154], [3.275, 10.566, 7.535], [5.561, 1.244, 3.874], [9.126, 2.429, 5.44], [2.854, 2.733, 3.081], [8.479, 4.522, 7.169], [6.804, 9.401, 0.422], [1.306, 6.441, 2.703], [7.249, 6.874, 3.92], [9.614, 5.795, 2.149], [2.734, 2.578, 7.709], [1.261, 4.009, 1.165], [10.297, 6.133, 5.035], [9.222, 10.791, 10.311], [2.707, 10.445, 4.308], [8.861, 8.418, 5.453], [3.077, 6.269, 0.044], [9.748, 9.316, 7.911], [0.519, 6.288, 10.724], [0.121, 1.452, 7.905], [10.741, 10.193, 5.567], [5.47, 9.765, 5.727], [4.58, 2.811, 1.436], [0.29, 0.181, 3.16], [0.044, 3.594, 3.565], [2.249, 4.928, 4.828], [1.504, 1.921, 5.327], [4.388, 8.096, 1.742], [6.245, 5.465, 6.015], [4.834, 1.931, 9.511], [6.66, 3.85, 10.06], [9.556, 8.141, 2.936], [2.582, 5.474, 7.51], [8.445, 0.152, 2.279], [10.633, 6.518, 7.894], [4.426, 0.036, 1.26], [6.114, 9.15, 3.139], [6.706, 1.393, 7.761], [7.329, 7.191, 7.987], [4.472, 7.245, 6.617], [0.328, 3.955, 6.525], [6.446, 6.531, 1.384], [9.326, 3.335, 1.065], [0.958, 10.253, 9.719], [3.424, 8.821, 9.913], [8.604, 5.539, 9.886], [4.907, 4.212, 7.815], [6.198, 3.822, 3.156], [1.655, 8.741, 1.274], [1.477, 7.805, 5.207], [8.626, 2.48, 9.353], [1.878, 8.396, 7.715]], "Y": [[2.283, 10.651, 2.093], [3.67, 6.993, 8.637], [6.724, 7.821, 6.03], [7.262, 7.449, 10.323], [5.17, 4.995, 0.564], [3.235, 8.981, 5.926]], "Zr": [[4.07, 5.163, 5.936], [10.613, 8.155, 6.489], [9.385, 9.905, 3.872], [6.885, 5.178, 8.006], [0.093, 7.425, 1.574]]}}, "structure_relaxed_by_dft": {"cubic_cell_side_angstrom": 10.802, "positions_angstrom": {"Al": [[0.886, 5.091, 7.718], [10.521, 4.277, 2.003], [6.801, 2.111, 9.365], [2.338, 9.73, 8.798], [7.916, 10.796, 0.635], [9.476, 4.209, 5.724], [3.807, 3.27, 8.864], [5.006, 1.439, 0.402], [1.753, 5.01, 10.57], [10.049, 6.48, 9.546], [6.573, 5.176, 4.263], [10.172, 9.544, 9.579], [9.001, 6.404, 3.742], [5.449, 9.487, 1.528], [5.754, 7.276, 2.863], [3.076, 7.933, 0.605], [8.443, 3.865, 10.411], [1.18, 6.269, 4.421], [2.723, 2.946, 1.277], [1.142, 0.313, 4.7], [6.196, 10.492, 4.308], [1.641, 3.339, 4.223], [4.734, 2.772, 3.432], [1.169, 2.429, 6.968]], "La": [[0.125, 1.829, 10.13], [4.684, 1.343, 6.643], [8.876, 0.802, 7.07], [8.168, 2.371, 3.414]], "O": [[8.347, 4.703, 4.343], [2.088, 1.454, 0.668], [3.202, 3.873, 10.399], [6.768, 1.275, 0.202], [4.896, 6.095, 3.925], [7.851, 0.094, 4.82], [0.762, 4.253, 9.256], [5.554, 6.256, 9.596], [9.586, 8.036, 10.363], [4.434, 3.331, 5.155], [3.253, 10.568, 7.531], [5.559, 1.241, 3.863], [9.124, 2.442, 5.453], [2.862, 2.741, 3.079], [8.498, 4.56, 7.169], [6.812, 9.403, 0.432], [1.322, 6.446, 2.708], [7.251, 6.866, 3.905], [9.627, 5.785, 2.154], [2.733, 2.584, 7.704], [1.276, 4.023, 1.174], [10.293, 6.102, 5.032], [9.225, 10.801, 10.314], [2.697, 10.424, 4.296], [8.853, 8.41, 5.457], [3.073, 6.27, 0.034], [9.751, 9.322, 7.92], [0.513, 6.285, 10.727], [0.129, 1.444, 7.89], [10.745, 10.176, 5.559], [5.456, 9.778, 5.734], [4.584, 2.816, 1.43], [0.28, 0.174, 3.151], [0.04, 3.566, 3.55], [2.243, 4.914, 4.824], [1.508, 1.914, 5.315], [4.399, 8.085, 1.738], [6.245, 5.457, 6.015], [4.835, 1.942, 9.506], [6.665, 3.851, 10.043], [9.558, 8.129, 2.949], [2.581, 5.471, 7.509], [8.43, 0.151, 2.286], [10.64, 6.517, 7.902], [4.426, 0.038, 1.26], [6.104, 9.145, 3.149], [6.707, 1.392, 7.758], [7.304, 7.207, 7.985], [4.462, 7.244, 6.604], [0.336, 3.952, 6.521], [6.446, 6.525, 1.38], [9.335, 3.337, 1.043], [0.963, 10.25, 9.741], [3.437, 8.823, 9.916], [8.599, 5.548, 9.88], [4.909, 4.213, 7.817], [6.194, 3.82, 3.164], [1.662, 8.727, 1.281], [1.473, 7.78, 5.234], [8.624, 2.481, 9.335], [1.879, 8.39, 7.733]], "Y": [[2.273, 10.653, 2.078], [3.671, 6.998, 8.63], [6.701, 7.82, 6.022], [7.262, 7.451, 10.326], [5.168, 4.996, 0.551], [3.22, 8.981, 5.928]], "Zr": [[4.065, 5.162, 5.935], [10.605, 8.15, 6.498], [9.375, 9.9, 3.876], [6.884, 5.186, 8.005], [0.093, 7.424, 1.582]]}}, "run_times": ["melt and quench on the learned potential PET-MAD-S 1.6 (with VASP's single points, to correct its pressure), 6 runs (100 atoms): 6,760 to 9,175 s each on 4 vCPUs (AMD EPYC).", "r²SCAN+rVV10 relaxation in VASP, 6 runs (100 atoms): 379 to 1,746 s each on 16 vCPUs (AMD EPYC).", "r²SCAN response to a field in VASP, 4 runs (100 atoms): 1,462 to 3,194 s each on 16 vCPUs (AMD EPYC, Intel Xeon).", "r²SCAN+rVV10 force constants in VASP, 4 runs (100 atoms): 555 to 935 s each on 16 vCPUs (AMD EPYC, Intel Xeon).", "r²SCAN+rVV10 elastic constants in VASP, 6 runs (100 atoms): 834 to 1,711 s each on 16 vCPUs (AMD EPYC, Intel Xeon).", "HSE06 levels in VASP, 4 runs (100 atoms): 173 to 930 s each on 16 vCPUs (AMD EPYC, Intel Xeon).", "r²SCAN optical spectrum in VASP, 4 runs (100 atoms): 889 to 1,242 s each on 16 vCPUs (AMD EPYC)."]}